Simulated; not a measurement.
{"material": "amorphous Ta₀.₆La₀.₄O₂.₁ on Si", "family": "amorphous insulators on silicon, germanium and other cubic channels", "design": {"channel": "Si", "host": "Ta", "guest": "La", "share": 0.4, "nitrogen": 0}, "what": "one cell of amorphous Ta₀.₆La₀.₄O₂.₁", "formula": "La12Ta18O63", "method": "Quenched from the melt with the learned potential PET-MAD, which also gave the vibrations, and relaxed with its cell in r²SCAN (our DFT code). The gap with vibrations is from one snapshot, so its difference from the gap at rest is noisy. A gap is at Γ. It passes over one filled level for every 20 anions, and up to as many empty ones that are spread over fewer than ten atoms. The optical permittivity is from r²SCAN in VASP.", "check_against_measurements": {"summary": "This method failed its check, against internal photoemission from one group on 12 channels and photoemission from seven groups on silicon. Between channels, a change in the insulator's conduction edge over the channel's valence edge was 0.68 eV off (root mean square), where 0.5 was allowed and predicting no change gives 0.70. A change of insulator was 0.69 eV off for electrons, against 0.64, and 0.87 for holes, against 0.92. Without silica, both were about twice as far off as predicting no change. Against internal photoemission, the conduction edges of insulators other than silica lay 0.5 eV too low on silicon, on average, and 0.5 eV too high on germanium. Barriers for holes were 0.7 eV too high on average, and Al₂O₃'s and HfO₂'s on silicon 0.9 to 2.3 eV too high. Nine of the alloy channels weren't compared, SiGe among them. The channel's gap, which the barrier for electrons subtracts, is unchecked, as are the density, the permittivity and the bonds.", "properties": {}}, "caveats": ["By our own rule, a cell is partly crystallised if its cations' strongest Bragg peak is over half a perfect crystal's. Glassy ones have 0.15 to 0.4 of it, and some lie between.", "The hybrid's gaps of these glasses can miss those of real films by about 2 eV either way. Silica's is 9.9 eV against a measured 8.9 (Afanas'ev and Stesmans, 2000)."], "quench_ps": 13.8, "partly_crystallised": false, "density_g_cm3": 6.772, "optical_permittivity_zz": 3.722, "gap_ev": {"r2scan": 4.334, "hse06": 5.411, "dielectric_dependent_pbe0": 6.352, "dielectric_dependent_pbe0_with_vibrations": 5.93}, "cations": {"La": {"anions_around": 7.5, "median_bond_angstrom": 2.519}, "Ta": {"anions_around": 5.389, "median_bond_angstrom": 1.954}}, "largest_force_left_ev_angstrom": 0.024, "structure_from_learned_potential": {"lattice_angstrom": [[11.33, 0.0, 0.0], [0.0, 11.33, 0.0], [0.0, 0.0, 11.33]], "sites_fractional": [["O", 0.4218, 0.2285, 0.779], ["O", 0.9491, 0.7832, 0.2658], ["O", 0.9819, 0.1272, 0.2395], ["Ta", 0.0395, 0.1152, 0.3892], ["Ta", 0.6533, 0.503, 0.5409], ["Ta", 0.3278, 0.4976, 0.9941], ["O", 0.2897, 0.2887, 0.5851], ["O", 0.3528, 0.6662, 0.0266], ["La", 0.555, 0.74, 0.016], ["O", 0.6877, 0.8575, 0.887], ["O", 0.2357, 0.5274, 0.1498], ["Ta", 0.0842, 0.1149, 0.9062], ["La", 0.4292, 0.163, 0.9928], ["La", 0.7954, 0.3255, 0.2074], ["O", 0.2524, 0.057, 0.6265], ["O", 0.9619, 0.2156, 0.5133], ["O", 0.2719, 0.8254, 0.5733], ["Ta", 0.316, 0.674, 0.2035], ["O", 0.9732, 0.3858, 0.3225], ["O", 0.1488, 0.9947, 0.4096], ["La", 0.8989, 0.6222, 0.0217], ["O", 0.1607, 0.231, 0.3743], ["O", 0.6522, 0.4194, 0.3718], ["O", 0.0557, 0.0262, 0.7558], ["O", 0.6337, 0.2311, 0.8629], ["O", 0.5998, 0.3707, 0.6472], ["O", 0.6145, 0.9873, 0.2137], ["La", 0.12, 0.7829, 0.3964], ["O", 0.5644, 0.0309, 0.7363], ["O", 0.122, 0.231, 0.0211], ["O", 0.7131, 0.6135, 0.9706], ["O", 0.9588, 0.6465, 0.45], ["O", 0.2851, 0.638, 0.3669], ["O", 0.3804, 0.1158, 0.1988], ["O", 0.5025, 0.169, 0.5429], ["Ta", 0.9699, 0.3823, 0.4854], ["La", 0.5569, 0.7877, 0.4118], ["La", 0.8196, 0.964, 0.223], ["O", 0.4821, 0.7811, 0.8242], ["O", 0.8308, 0.5542, 0.2126], ["O", 0.0151, 0.4353, 0.0546], ["Ta", 0.5762, 0.2007, 0.6797], ["O", 0.6633, 0.9694, 0.4628], ["Ta", 0.8597, 0.901, 0.9103], ["Ta", 0.8408, 0.6719, 0.3271], ["O", 0.9076, 0.0009, 0.4391], ["O", 0.2508, 0.0935, 0.8775], ["O", 0.9489, 0.4967, 0.8319], ["O", 0.9962, 0.9964, 0.9817], ["O", 0.8071, 0.0504, 0.8471], ["O", 0.4717, 0.5005, 0.916], ["Ta", 0.5164, 0.4122, 0.2724], ["La", 0.306, 0.4839, 0.5144], ["O", 0.8305, 0.4436, 0.5459], ["O", 0.7562, 0.1751, 0.3543], ["O", 0.9472, 0.2342, 0.8811], ["O", 0.7347, 0.1674, 0.6306], ["O", 0.7757, 0.1364, 0.0834], ["O", 0.2307, 0.8301, 0.792], ["O", 0.3347, 0.6013, 0.6868], ["O", 0.9278, 0.7712, 0.8401], ["La", 0.6568, 0.4595, 0.8528], ["O", 0.8346, 0.8362, 0.0574], ["O", 0.4558, 0.9601, 0.0298], ["La", 0.1613, 0.3359, 0.1934], ["O", 0.7494, 0.842, 0.6566], ["O", 0.5032, 0.8081, 0.6137], ["O", 0.7194, 0.7809, 0.2838], ["O", 0.0378, 0.8279, 0.6016], ["O", 0.4164, 0.9442, 0.3665], ["O", 0.0978, 0.4573, 0.5479], ["Ta", 0.0466, 0.3882, 0.9008], ["O", 0.5064, 0.5601, 0.4942], ["Ta", 0.7691, 0.0847, 0.4871], ["O", 0.729, 0.644, 0.4655], ["Ta", 0.7837, 0.1961, 0.9343], ["O", 0.1351, 0.2689, 0.7848], ["O", 0.1979, 0.4717, 0.8928], ["O", 0.2045, 0.7878, 0.2032], ["O", 0.4782, 0.5544, 0.2019], ["Ta", 0.3613, 0.7562, 0.7025], ["Ta", 0.6119, 0.8751, 0.7354], ["Ta", 0.2699, 0.1979, 0.7165], ["La", 0.3419, 0.1274, 0.4185], ["O", 0.3815, 0.3522, 0.3461], ["La", 0.8808, 0.6782, 0.6441], ["O", 0.6907, 0.5828, 0.6847], ["O", 0.3414, 0.345, 0.0605], ["O", 0.786, 0.3576, 0.9918], ["O", 0.5812, 0.3173, 0.1593], ["Ta", 0.1524, 0.9164, 0.6736], ["O", 0.4556, 0.7838, 0.2068], ["Ta", 0.4578, 0.9651, 0.1996]]}, "structure_after_r2scan": {"lattice_angstrom": [[11.426, -0.027, -0.02], [-0.027, 11.026, 0.137], [-0.02, 0.137, 11.548]], "sites_fractional": [["O", 0.4261, 0.2151, 0.7588], ["O", 0.9195, 0.8153, 0.31], ["O", 0.9712, 0.1321, 0.2765], ["Ta", 0.0331, 0.1223, 0.4245], ["Ta", 0.6696, 0.5076, 0.5499], ["Ta", 0.3079, 0.479, 0.9948], ["O", 0.2781, 0.2786, 0.582], ["O", 0.3654, 0.641, 0.0336], ["La", 0.5489, 0.7593, 0.0376], ["O", 0.6779, 0.8603, 0.9011], ["O", 0.2541, 0.492, 0.159], ["Ta", 0.0895, 0.1111, 0.8927], ["La", 0.4195, 0.1803, 0.9754], ["La", 0.7922, 0.3359, 0.2192], ["O", 0.3144, 0.0374, 0.6153], ["O", 0.9947, 0.2612, 0.5142], ["O", 0.2818, 0.7971, 0.5551], ["Ta", 0.3071, 0.6571, 0.2043], ["O", 0.9818, 0.394, 0.3139], ["O", 0.1294, 0.9798, 0.465], ["La", 0.875, 0.5949, 0.0098], ["O", 0.1737, 0.2049, 0.3665], ["O", 0.687, 0.4351, 0.3844], ["O", 0.116, 0.0626, 0.7026], ["O", 0.641, 0.2427, 0.8575], ["O", 0.6006, 0.3744, 0.6458], ["O", 0.6023, 0.9969, 0.1943], ["La", 0.1119, 0.7527, 0.3985], ["O", 0.5692, 0.0264, 0.7424], ["O", 0.0944, 0.1348, 0.0464], ["O", 0.6793, 0.614, 0.9805], ["O", 0.9503, 0.6131, 0.426], ["O", 0.2909, 0.6311, 0.3679], ["O", 0.3717, 0.1378, 0.1948], ["O", 0.5548, 0.155, 0.532], ["Ta", 0.9792, 0.4318, 0.4707], ["La", 0.5336, 0.7812, 0.4033], ["La", 0.8013, 0.9811, 0.2321], ["O", 0.4858, 0.7672, 0.8265], ["O", 0.8326, 0.5672, 0.2089], ["O", 0.0229, 0.4191, 0.0279], ["Ta", 0.5904, 0.1978, 0.6858], ["O", 0.6724, 0.9436, 0.4418], ["Ta", 0.8519, 0.8937, 0.9081], ["Ta", 0.8178, 0.6826, 0.325], ["O", 0.8895, 0.0397, 0.4817], ["O", 0.2576, 0.0948, 0.8748], ["O", 0.9535, 0.5043, 0.8012], ["O", 0.0099, 0.9622, 0.8903], ["O", 0.801, 0.0588, 0.8724], ["O", 0.4488, 0.4207, 0.9387], ["Ta", 0.534, 0.4455, 0.3091], ["La", 0.3184, 0.481, 0.5259], ["O", 0.8377, 0.4588, 0.561], ["O", 0.7377, 0.1754, 0.3517], ["O", 0.9555, 0.2387, 0.8788], ["O", 0.7462, 0.1637, 0.6446], ["O", 0.788, 0.1652, 0.0883], ["O", 0.2435, 0.8376, 0.7659], ["O", 0.3613, 0.5877, 0.6956], ["O", 0.896, 0.7397, 0.8544], ["La", 0.624, 0.4711, 0.855], ["O", 0.8517, 0.858, 0.0624], ["O", 0.4398, 0.974, 0.0276], ["La", 0.1376, 0.2861, 0.1836], ["O", 0.7627, 0.8545, 0.6856], ["O", 0.5127, 0.8083, 0.6151], ["O", 0.6889, 0.769, 0.2588], ["O", 0.0456, 0.8054, 0.607], ["O", 0.4203, 0.9579, 0.3614], ["O", 0.115, 0.4951, 0.5316], ["Ta", 0.056, 0.4008, 0.8717], ["O", 0.521, 0.552, 0.4784], ["Ta", 0.73, 0.0887, 0.4896], ["O", 0.7304, 0.6658, 0.4716], ["Ta", 0.7921, 0.2154, 0.9355], ["O", 0.1486, 0.2741, 0.7939], ["O", 0.1938, 0.506, 0.8787], ["O", 0.1695, 0.7405, 0.202], ["O", 0.4883, 0.5908, 0.2386], ["Ta", 0.3714, 0.7512, 0.6992], ["Ta", 0.6143, 0.867, 0.7451], ["Ta", 0.2709, 0.1705, 0.7069], ["La", 0.3621, 0.1436, 0.424], ["O", 0.4099, 0.3576, 0.3742], ["La", 0.8861, 0.6793, 0.658], ["O", 0.6856, 0.5953, 0.6886], ["O", 0.2669, 0.3117, 0.0237], ["O", 0.7866, 0.3877, 0.9741], ["O", 0.5887, 0.3584, 0.1872], ["Ta", 0.169, 0.9146, 0.6321], ["O", 0.4115, 0.8036, 0.2008], ["Ta", 0.4431, 0.9843, 0.193]]}, "run_times": ["r²SCAN and HSE06 on the channel's crystal in our DFT code (8 atoms): 26 s on 16 vCPUs (Intel Xeon).", "melt, quench and vibrations of the glass with PET-MAD, 6 runs (93 atoms): 1,301 to 1,402 s each on 4 vCPUs (AMD EPYC).", "r²SCAN relaxation of the glass in our DFT code, 6 runs (93 atoms): 274 to 782 s each on 16 vCPUs (AMD EPYC, Intel Xeon).", "levels of the glass in our DFT code, once with HSE06 and twice with dielectric-dependent PBE0, 6 runs (93 atoms): 253 to 1,895 s each on 16 vCPUs (AMD EPYC, Intel Xeon).", "melt and quench of the insulator on the channel with PET-MAD, 10 runs (209 atoms): 446 to 1,319 s each on 16 vCPUs (AMD EPYC, Intel Xeon).", "r²SCAN relaxation of the stack in our DFT code, 10 runs (209 atoms): 156 to 554 s each on 16 vCPUs (AMD EPYC, Intel Xeon)."]}